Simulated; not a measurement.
{"fragment": "SiH2", "formula": "SiH2", "covered_by": "Si*, 14 in the cell, or 14.4 a nm²", "face": "CsCl-type RuSi(110)", "about": "Part of a network of reactions for the thermal atomic layer deposition of RuSi on itself. The slab was cut from the crystal at rev-vdW-DF2's lattice (a = 2.931 Å), and is 6.3 Å thick, with its lowest 50% of atoms held and Ru and Si outermost. In rev-vdW-DF2 it had the lowest surface energy of 8 endings of 5 low-index faces that aren't polar, each in its smallest cell, at chemical potentials midway between those of the film's equilibria with its two neighbouring solids. In rev-vdW-DF2's tests of this slab with Cl, CO and an adatom, a finer k-mesh than the energies' moved an energy of adsorption by up to 0.03 eV (1.5%), a wider cell (where the site was the same) by 0.02 eV (1.1%), and more held layers by 0.04 eV (2.2%), where the percentages are of those energies' mean size. The film is taken to be this form of the crystal, though it may grow in another, or be amorphous.", "method": "Plane-wave PAW DFT in our DFT code. rev-vdW-DF2 made the structures and vibrations, from starts that learned potentials proposed, and r²SCAN+rVV10, optB88-vdW and RPBE are single points on those structures. optB88-vdW is close kin to rev-vdW-DF2, so their agreement shows little. RPBE has no dispersion, so it binds large fragments too weakly, to the slab and to each other. A star marks what is adsorbed. Energies are electronic, with no zero-point energy unless they say so. PET-MAD ran with D3 dispersion. The slab is Ru32Si32, with its lowest 32 atoms held, in a cell of 0.97 nm² by 25 Å, with a dipole correction. Its k-mesh is 2×2 shifted for structures and 3×3 for energies, which are extrapolated from a Gaussian smearing of 0.2 eV. Each energy had a search for lower electronic states. rev-vdW-DF2's also tested for a magnet, and the other methods have spin only where it found one. In a bond or a structure the slab's atoms are marked (s) and the layer's (l), and z is from the slab's highest atom under the layer alone. Atoms count as bonded within 1.22 times the sum of their covalent radii plus 0.1 Å, and hollows of different stacking aren't told apart. Wavenumbers are with the slab held still, so by the reduced mass the stretch of a bond to one of its atoms is too low, by up to about half where that atom is much the lighter. The layer is held still too, so the stretch of a heavy atom's bond to one of its light atoms can be several times too low. The layer serves as the surface. Its atoms stay near their places in the lowest arrangement found in which all touch the slab, and none of the slab's moves by over about 1.8 Å. Each energy is taken against that layer alone. Whatever the equation names is added to the whole layer. Whether such a layer would form, or last at a process's temperature, isn't tested here.", "the_layer_alone_in_rev-vdW-DF2": {"copies_by_their_bonds": {"Si to 1 Ru and 1 Si": 10, "Si to 2 Ru and 1 Si": 4}, "contacts_of_bonding_length_between_copies": {"Si–Si": 22}}, "known_errors": ["Against 9 binding energies of H, O and small molecules on Ru, Rh and Ir, derived from measurements, the mean absolute error was 0.33 eV (29% of the mean size) in rev-vdW-DF2, 0.49 (43%) in r²SCAN+rVV10, 0.33 (29%) in optB88-vdW and 0.29 (25%) in RPBE. In rev-vdW-DF2, all of them were too strong. RPBE's error is mostly that of NH₃ and two alkanes, which it binds too weakly or not at all. In rev-vdW-DF2, 7 differences between them of over 0.2 eV (0.61 on average) were 25% off, and 100% had the right sign. So rev-vdW-DF2 missed our pass mark (0.2 eV and 25%, with differences under 50% off and 85% right in sign). Trends between faces are barely tested. No measured case had a halogen, a precursor or a large ligand, or was on Mo or a compound.", "That check is of clean faces. Among spectators only two values were checked, water's binding among O on Ru and CO's barrier to burning among O on Rh (with 0.44 of a layer, against the measured 0.5), and the mean absolute error was 0.18 eV (20% of the mean size) in rev-vdW-DF2, 0.33 (37%) in r²SCAN+rVV10, 0.18 (21%) in optB88-vdW and 0.27 (30%) in RPBE. These are too few for a pass.", "A lower arrangement may exist. A fragment that is no step's reactant has seldom had such a start.", "Of 161 random states and tops on covered faces, a search twice as long from another seed found one lower by over 0.1 eV for 29 (18%), by 1.12 eV at most, and only a higher one for 25. It found one for 1 of the 2 that had none.", "In 14 random cases with no spin in the narrower cells, VASP's r²SCAN+rVV10 gave the saddles' heights over their two ends within 0.008 eV of this program's on average (1.0% of their mean size), and 0.04 eV at worst."], "search": "The learned potential PET-MAD relaxed 32 starts, and then 16 changes to the lowest. Another learned potential relaxed the lowest again, with more starts. DFT relaxed 3 of the proposed structures.", "reaction": "SiH4(g) → SiH2* + H2(g)", "its_energy_eV": {"covered": {"rev-vdW-DF2": -0.29, "r²SCAN+rVV10": -0.32, "optB88-vdW": -0.35, "RPBE": 0.11, "range": "0.46 eV, 172% of their mean size (0.06 eV without RPBE)", "signs": "differ, but only by RPBE's"}, "clean": {"rev-vdW-DF2": -0.82, "r²SCAN+rVV10": -0.82, "optB88-vdW": -0.71, "RPBE": -0.39}}, "rise_from_the_clean_face_eV": {"rev-vdW-DF2": 0.53, "r²SCAN+rVV10": 0.5, "optB88-vdW": 0.37, "RPBE": 0.51, "range": "0.16 eV, 34% of their mean size (0.16 eV without RPBE)", "signs": "agree"}, "in_rev-vdW-DF2": {"bonded": "Si to 2 Si", "bonded_on_the_clean_face": "Si to 2 Ru and 2 Si", "bonds_to_the_slab_Å": {"Si1–Si(l)": [2.32, 2.33]}, "own_bonds_Å": {"Si1–H2": 1.5, "Si1–H3": 1.5}, "bader_charge_e": 0.09, "bader_charges_e": {"Si1": 1.35, "H2": -0.63, "H3": -0.63}, "work_function_eV": {"the_layer_alone": 4.31, "with_it": 4.26}, "wavenumbers_cm-1": "116 273 325 438 510 533 879 2118 2138", "structure_Å": "Si1 0.00 0.00 4.06; H2 0.28 -1.22 4.88; H3 -0.21 1.21 4.92; Si(l) 1.57 0.30 2.37; Si(l) -1.52 -0.17 2.32"}, "doubts": ["Some of these results are doubtful; see the notes after them."], "notes_on_the_results": {"doubts": ["SiH2* moves distant atoms of the slab or the layer by up to 0.41 Å, so its energy may include a change of the face itself."]}, "run_times": ["a search for a fragment's layers with the learned potential PET-MAD (84 atoms): 1,604 s on 16 vCPUs (AMD EPYC).", "anneals by molecular dynamics, and relaxations with a learned potential, and not DFT (78 atoms): 102 s on one shared H100.", "relaxations with a learned potential, and not DFT, 2 runs (78 to 81 atoms): 2 to 8 s each on one shared H100.", "rev-vdW-DF2 relaxation of a slab in our DFT code, 8 runs (78 to 81 atoms): 50 to 138 s each on 16 vCPUs (AMD EPYC, Intel Xeon).", "rev-vdW-DF2 single point on a slab in our DFT code, with a search for lower electronic states, 4 runs (78 to 81 atoms): 32 to 463 s each on 16 vCPUs (AMD EPYC, Intel Xeon).", "a search for a fragment's poses with the learned potential PET-MAD (81 atoms): 159 s on 16 vCPUs (Intel Xeon).", "r²SCAN+rVV10 single point on a slab in our DFT code, with a search for lower electronic states, 2 runs (78 to 81 atoms): 114 to 254 s each on 16 vCPUs (AMD EPYC, Intel Xeon).", "optB88-vdW single point on a slab in our DFT code, with a search for lower electronic states, 2 runs (78 to 81 atoms): 37 to 63 s each on 16 vCPUs (AMD EPYC, Intel Xeon).", "RPBE single point on a slab in our DFT code, with a search for lower electronic states, 2 runs (78 to 81 atoms): 26 to 31 s each on 16 vCPUs (AMD EPYC).", "rev-vdW-DF2 force constants of an adsorbate by finite differences in our DFT code (81 atoms): 147 s on 16 vCPUs (AMD EPYC)."]}